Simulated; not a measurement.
{"formula": "V2MnRh9", "space_group": "P4/mmm", "property": "orbital make-up of the electronic states", "method": {"name": "r²SCAN, with Löwdin's projections of the states", "program": "our DFT code", "known_error": "In our tests on 61 crystals, our DFT code and VASP agreed within 0.05 eV on a centre and 1 point on a share nine times in ten, but another choice of orbitals often changes a share by 10 to 60% of itself, and typically moves a centre by 0.1 eV, or by 0.3 for an early metal's d and 0.7 for a metal's p."}, "notes": ["Our DFT code projects the states on free atoms' orbitals, made orthogonal by Löwdin's method, and our own script averages over energy, so counts and shares are approximate.", "A shell's centre is the mean energy of the middle 80% of its filled states, over all its element's atoms, and its marks are the means around their 10% and 90% points. Its count includes its share of the bonds, so a formally empty shell has one too.", "Energies are from the Fermi level, and states are counted down to −12 eV, or −17 for V 3d. A shell may have gaps between its marks, so its centre is a mean and needn't be a level. Weight in a distant band can pull a mark far out, and the centre too.", "Densities of states are of both spins, and are converged to about 5%, except beside narrow peaks and in dips. Those at the Fermi level are averaged over about 0.1 eV, so beside a steep edge they take in its tail.", "The rest of the states lies in shells that aren't named, such as most elements' outer s, or in no orbital, as between the atoms. Most metals' empty p shells aren't projected on, so their neighbours' counts and shares take in part of that weight.", "The remaining notes are on the crystal's structure and ground state.", "r²SCAN can give a metal moments that are too large, or that the real one lacks, and can choose the wrong order."], "caution": "The crystal's structure or ground state is in some doubt; see the notes after the results.", "structure": {"cell": {"a": 3.784, "c": 11.354}, "sites": [["V", "2g", 0, 0, 0.3298], ["Mn", "1a", 0, 0, 0], ["Rh", "1c", 0.5, 0.5, 0], ["Rh", "2e", 0, 0.5, 0.5], ["Rh", "2h", 0.5, 0.5, 0.3358], ["Rh", "4i", 0, 0.5, 0.1726]], "relaxed_in": "r²SCAN", "starting_structure": "a calculated one from the Alexandria database"}, "values": {"filled_shells": {"V 3d": {"electrons_per_atom": 3.7, "centre_eV": -2.34, "lower_mark_eV": -5.0, "upper_mark_eV": -0.4}, "Mn 3d": {"electrons_per_atom": 5.5, "centre_eV": -2.84, "lower_mark_eV": -4.9, "upper_mark_eV": -0.9}, "Rh 4d": {"electrons_per_atom": 8.2, "centre_eV": -3.03, "lower_mark_eV": -5.2, "upper_mark_eV": -0.8}}, "states_at_the_fermi_level_per_eV_per_atom": 0.75, "mean_states_per_eV_per_atom_in_ranges_from_the_fermi_level": {"−1.5 to 0 eV": 1.23, "−0.3 to 0 eV": 0.86, "0 to 0.3 eV": 0.64, "0 to 1.5 eV": 1.06}, "shares_at_the_fermi_level_percent": {"Rh 4d": 67, "V 3d": 16, "Mn 3d": 5, "the rest": 12}, "states_at_the_fermi_level_per_eV_per_atom_of_its_element": {"V 3d": 0.72, "Mn 3d": 0.43, "Rh 4d": 0.68}}, "ground_state": {"method": "r²SCAN", "program": "our DFT code", "energy_above_hull_meV_per_atom": 0, "magnetic_order": "antiferromagnetic", "kind_of_order_is_decided_in_this_method": false}, "notes_on_the_results": {"notes": ["Within 1.5 eV of the Fermi level the density of states, per eV and atom and averaged over about 0.1 eV, is highest (1.64) at +1.15 eV. Within 1.5 eV of the Fermi level it is lowest (0.61) at +0.30 eV.", "The remaining notes are on the crystal's structure and ground state.", "The magnetic order is undecided, since the lowest states are too close to rank with confidence."]}, "run_times": {"this_property": ["Our DFT code, r²SCAN single point with density of states (24 atoms, 243 k-points, 867-point k-mesh for the density of states, spin-polarised): 87 s on 16 vCPUs (Intel Xeon)."]}}